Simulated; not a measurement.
{"material": "amorphous SiO₂/largely crystalline HfO₂ with an oxide layer of 75% Y and 25% Lu", "family": "dipole layers between amorphous silica and largely crystalline hafnia", "design": {"dopant": "Y", "codopant": "Lu", "share": 25}, "added_cations_1e14_per_cm2": {"Lu": 1.81, "Y": 5.44}, "method": "Learned potentials made this structure. NEP89 quenched the two films, and PET-MAD relaxed them, and then, with every mass set to 25 u, melted the middle of the stack at 5000 K, held it at 3200 K for 4.5 ps, cooled it to 1400 K in 9 ps and then to 100 K, and relaxed it. r²SCAN at 500 eV (PAW, Γ point, dipole correction) then relaxed it for up to 12 steps, towards 0.12 eV/Å. Atoms tagged 0 stayed where the potentials put them, and those tagged 2 moved as one body. The undoped stacks' and crystalline oxides' values were calculated beforehand in the DFT code, with the same PAW files. A threshold shift is the vacuum step of a blank, which is the same stack with a layer of HfO₂, less this stack's.", "check_against_measurements": "This method missed its check: for six elements, differences between mean shifts were 0.32 V off, where 0.25 was allowed and predicting no change gives 0.44. That supports a large change's direction, and not its size. The other quantities are unchecked. No measured shift was compared for Lu. Measured with Y alone, in other stacks: −0.14 V for 0.1 nm of its oxide, and −0.22 V for 0.7 nm (Zheng et al., IEEE Transactions on Electron Devices, 2022).", "limits": "There is no silicon channel, gate metal or fixed charge, and the layer was put at the interface by hand. The potentials have no explicit long-range electrostatics. PET-MAD's energies favour large dipoles more than r²SCAN's do, so it probably exaggerates differences between layers. The slab's free faces can set its gap. The melt's height is fixed by an assumed volume for each oxide, which the added thickness mostly repeats.", "note": "This is one small glass. Its step scatters from glass to glass by 0.6 to 1.2 V, depending on the layer, so only the mean of many is a prediction. A state's shares are as the DFT code divides it among the atoms, and another division would give other shares.", "zero_of_the_shifts": "The blank only adds HfO₂ to HfO₂, which should shift nothing, yet its vacuum step lies 0.26 ± 0.05 V from that of the stack with no layer, for an unknown cause. So the zero of these shifts is unsure by about that much, and those from the blank were mostly more negative than the measured ones.", "threshold_shift_of_all_cells_V": {"mean": -0.288, "standard_error": 0.077, "cells": 128, "mean_from_the_stack_with_no_layer": -0.024}, "r2SCAN": {"vacuum_step_hafnia_less_silica_eV": -0.91, "slab_gap_eV": 4.338, "highest_filled_state_shares": {"O": 0.96, "Si": 0.0, "Hf": 0.04, "Y": 0.0, "Lu": 0.0}, "lowest_empty_state_shares": {"O": 0.42, "Si": 0.01, "Hf": 0.55, "Y": 0.01, "Lu": 0.01}, "threshold_shift_V": -0.192, "largest_force_left_eV_per_angstrom": 0.09, "dopants": {"Lu": {"effective_coordination_number": 4.61, "oxygen_bond_angstrom": 2.208, "share_of_its_oxygens_on_Si": 0.3, "share_of_its_oxygens_on_Hf": 0.8}, "Y": {"effective_coordination_number": 5.02, "oxygen_bond_angstrom": 2.268, "share_of_its_oxygens_on_Si": 0.26, "share_of_its_oxygens_on_Hf": 0.7}}, "Si_O_Si_bridges": 43, "oxygens_on_one_Si": 10, "O_O_bonds": 0}, "structure_from_the_learned_potentials": {"cell_angstrom": [10.5, 10.5, 29.0], "elements": "O Si O Si O O Si Si O Si O Si O O O O Si O O O O Si Si O O O Si O O O O O Si O O O O Si O O O O Si O O Si Si Si O O O Si O O Si O O O O O O Si Si O O O O O Si Si Si Si O O O O O Hf O Hf O Hf O O O O Hf O O O Hf O O O Hf Hf O O O O O Hf O O O Hf O O O O O Hf Hf Hf Hf Hf Hf O O Hf O O O O Hf Hf O Hf O O Hf O Hf O O O O Hf Hf Hf O O O O Y Y O Y O Lu O O O Lu O Y Y Y O O O O O O", "tags": "11000111100000111010100001100110101010001001010000001100100111111111110012121112111122121221121111122122122212211212212221221212222211112212121111111111111111111111", "positions_angstrom": [[1.871, 10.488, 13.168], [6.528, 2.313, 10.98], [5.775, 4.204, 5.436], [0.482, 7.724, 6.079], [7.397, 4.171, 7.446], [3.653, 2.772, 12.387], [5.472, 10.217, 10.886], [4.029, 6.758, 11.454], [6.125, 3.556, 11.9], [7.151, 4.893, 5.999], [1.87, 5.605, 8.315], [2.647, 4.184, 8.325], [4.549, 8.046, 6.337], [10.038, 4.964, 7.311], [7.025, 2.725, 9.515], [7.522, 5.309, 10.238], [6.558, 6.533, 9.684], [0.224, 9.252, 5.535], [7.744, 7.622, 9.472], [6.677, 8.81, 7.45], [5.281, 1.33, 10.802], [1.114, 0.074, 5.988], [10.056, 5.0, 5.68], [2.691, 8.866, 8.24], [0.391, 0.531, 7.356], [9.155, 3.461, 16.657], [2.377, 3.117, 11.336], [0.072, 7.45, 7.655], [1.223, 1.496, 5.206], [10.133, 5.723, 9.775], [10.26, 0.804, 11.993], [8.544, 4.627, 5.175], [2.814, 8.8, 9.841], [0.797, 4.043, 5.199], [1.953, 1.586, 10.943], [3.434, 2.932, 5.491], [6.762, 9.96, 9.898], [5.918, 7.465, 6.968], [4.088, 4.281, 7.59], [10.306, 6.548, 5.197], [0.425, 6.145, 14.805], [8.363, 1.619, 7.541], [0.286, 5.98, 8.335], [9.372, 3.502, 11.211], [2.669, 10.062, 6.041], [4.734, 4.022, 12.596], [9.507, 0.617, 8.163], [7.537, 9.067, 8.796], [5.611, 6.534, 8.261], [2.092, 7.518, 6.027], [8.942, 9.605, 8.268], [4.738, 3.371, 6.393], [7.823, 1.529, 11.628], [9.749, 1.318, 9.614], [7.131, 2.637, 7.93], [1.788, 3.089, 7.453], [9.383, 5.874, 12.236], [5.706, 2.26, 7.164], [6.842, 6.506, 6.031], [10.424, 8.654, 13.864], [4.155, 9.59, 10.224], [9.309, 1.844, 11.063], [1.209, 6.05, 16.271], [2.775, 3.697, 9.866], [2.536, 7.056, 16.08], [2.969, 7.257, 10.306], [5.567, 9.894, 12.444], [1.559, 9.52, 10.649], [1.344, 0.295, 11.64], [9.048, 5.143, 10.827], [1.808, 2.898, 5.815], [3.081, 8.616, 6.675], [8.482, 7.207, 15.987], [2.027, 9.033, 23.821], [0.267, 2.115, 18.568], [5.528, 9.031, 23.817], [7.476, 5.377, 18.123], [0.562, 7.123, 19.576], [5.423, 6.359, 16.063], [3.778, 2.634, 23.383], [2.98, 2.289, 15.668], [3.784, 9.488, 19.463], [4.793, 7.658, 18.731], [4.064, 4.756, 18.23], [3.781, 4.103, 21.992], [7.28, 4.102, 22.001], [5.908, 3.858, 18.644], [2.037, 6.59, 23.765], [2.437, 7.859, 19.635], [0.277, 4.106, 22.004], [7.277, 2.629, 23.387], [0.003, 8.995, 18.832], [5.893, 1.118, 14.695], [9.027, 6.589, 23.772], [3.703, 6.159, 19.635], [0.261, 0.405, 19.57], [3.693, 9.766, 17.59], [7.739, 8.299, 18.903], [1.864, 5.461, 20.125], [2.031, 3.782, 23.813], [7.282, 1.377, 21.801], [4.603, 8.219, 16.626], [3.786, 6.631, 21.807], [0.27, 1.38, 21.806], [9.207, 5.814, 20.043], [5.53, 5.22, 22.289], [0.275, 9.352, 22.007], [7.281, 6.63, 21.81], [7.722, 3.019, 19.395], [3.776, 9.351, 22.0], [9.026, 3.78, 23.821], [9.018, 7.11, 13.984], [7.24, 5.554, 16.077], [3.779, 7.882, 23.394], [10.134, 0.184, 14.251], [0.278, 7.885, 23.4], [9.028, 5.221, 22.297], [2.124, 0.01, 20.16], [5.529, 1.337, 23.753], [7.278, 7.882, 23.397], [3.777, 1.376, 21.801], [8.91, 0.242, 20.22], [7.28, 9.349, 22.002], [5.529, 6.587, 23.766], [6.374, 9.635, 14.31], [0.276, 2.633, 23.391], [5.554, 10.229, 20.169], [5.529, 10.465, 22.284], [0.28, 6.632, 21.815], [9.026, 9.032, 23.825], [2.026, 10.468, 22.29], [5.525, 3.779, 23.814], [7.373, 6.652, 19.691], [0.35, 0.162, 16.035], [5.399, 2.045, 18.924], [0.429, 6.325, 17.701], [2.026, 1.341, 23.758], [9.026, 10.469, 22.29], [7.055, 1.054, 19.546], [2.031, 5.222, 22.291], [6.173, 3.693, 16.612], [9.024, 1.338, 23.764], [8.263, 5.125, 14.418], [5.639, 5.397, 20.167], [2.205, 8.261, 14.132], [3.81, 1.077, 14.201], [8.271, 10.483, 14.895], [3.927, 4.343, 16.02], [3.564, 7.471, 12.794], [10.272, 4.259, 13.593], [7.484, 8.167, 13.521], [4.016, 5.16, 11.703], [6.37, 8.999, 16.269], [9.418, 3.944, 18.644], [4.132, 9.297, 14.86], [8.571, 9.14, 17.155], [7.555, 1.973, 15.965], [0.849, 2.342, 16.392], [5.543, 7.003, 10.86], [1.333, 3.92, 12.223], [10.227, 2.259, 14.384], [4.897, 4.31, 14.124], [1.682, 4.5, 16.304], [7.767, 0.669, 17.695]]}, "structure_after_r2SCAN": {"cell_angstrom": [10.5, 10.5, 29.0], "elements": "O Si O Si O O Si Si O Si O Si O O O O Si O O O O Si Si O O O Si O O O O O Si O O O O Si O O O O Si O O Si Si Si O O O Si O O Si O O O O O O Si Si O O O O O Si Si Si Si O O O O O Hf O Hf O Hf O O O O Hf O O O Hf O O O Hf Hf O O O O O Hf O O O Hf O O O O O Hf Hf Hf Hf Hf Hf O O Hf O O O O Hf Hf O Hf O O Hf O Hf O O O O Hf Hf Hf O O O O Y Y O Y O Lu O O O Lu O Y Y Y O O O O O O", "tags": "11000111100000111010100001100110101010001001010000001100100111111111110012121112111122121221121111122122122212211212212221221212222211112212121111111111111111111111", "positions_angstrom": [[1.942, 10.493, 13.117], [6.585, 2.286, 10.973], [5.775, 4.204, 5.436], [0.482, 7.724, 6.079], [7.397, 4.171, 7.446], [3.73, 2.808, 12.345], [5.469, 10.228, 10.862], [4.088, 6.75, 11.409], [6.237, 3.512, 11.934], [7.151, 4.893, 5.999], [1.87, 5.605, 8.315], [2.647, 4.184, 8.325], [4.549, 8.046, 6.337], [10.038, 4.964, 7.311], [7.05, 2.732, 9.511], [7.529, 5.316, 10.251], [6.579, 6.542, 9.676], [0.224, 9.252, 5.535], [7.772, 7.615, 9.442], [6.677, 8.81, 7.45], [5.313, 1.342, 10.779], [1.114, 0.074, 5.988], [10.056, 5.0, 5.68], [2.691, 8.866, 8.24], [0.391, 0.531, 7.356], [9.372, 3.509, 16.47], [2.42, 3.101, 11.328], [0.072, 7.45, 7.655], [1.223, 1.496, 5.206], [10.132, 5.718, 9.76], [10.328, 0.8, 11.937], [8.544, 4.627, 5.175], [2.833, 8.794, 9.828], [0.797, 4.043, 5.199], [2.052, 1.56, 10.915], [3.434, 2.932, 5.491], [6.765, 9.955, 9.893], [5.918, 7.465, 6.968], [4.088, 4.281, 7.59], [10.306, 6.548, 5.197], [0.516, 6.248, 14.711], [8.363, 1.619, 7.541], [0.286, 5.98, 8.335], [9.384, 3.49, 11.146], [2.669, 10.062, 6.041], [4.82, 4.051, 12.517], [9.507, 0.617, 8.163], [7.537, 9.067, 8.796], [5.611, 6.534, 8.261], [2.092, 7.518, 6.027], [8.942, 9.605, 8.268], [4.738, 3.371, 6.393], [7.88, 1.48, 11.59], [9.8, 1.322, 9.59], [7.131, 2.637, 7.93], [1.788, 3.089, 7.453], [9.466, 5.857, 12.194], [5.706, 2.26, 7.164], [6.842, 6.506, 6.031], [10.503, 8.678, 13.689], [4.151, 9.625, 10.191], [9.359, 1.843, 11.034], [1.301, 6.056, 16.157], [2.758, 3.697, 9.856], [2.621, 7.059, 16.021], [3.015, 7.257, 10.284], [5.519, 9.91, 12.417], [1.568, 9.494, 10.628], [1.402, 0.284, 11.598], [9.065, 5.124, 10.812], [1.808, 2.898, 5.815], [3.081, 8.616, 6.675], [8.561, 7.287, 15.807], [2.193, 9.12, 23.632], [0.431, 2.158, 18.397], [5.693, 9.118, 23.627], [7.632, 5.459, 17.934], [0.71, 7.166, 19.431], [5.48, 6.413, 15.937], [3.944, 2.72, 23.194], [3.103, 2.296, 15.528], [3.942, 9.546, 19.32], [4.955, 7.726, 18.595], [4.218, 4.808, 18.066], [3.946, 4.19, 21.803], [7.445, 4.189, 21.812], [6.081, 3.923, 18.472], [2.202, 6.677, 23.576], [2.578, 7.904, 19.455], [0.443, 4.193, 21.815], [7.443, 2.716, 23.198], [0.147, 9.026, 18.651], [6.026, 1.149, 14.558], [9.193, 6.676, 23.583], [3.855, 6.216, 19.466], [0.422, 0.439, 19.382], [3.805, 9.828, 17.458], [7.875, 8.379, 18.764], [2.014, 5.512, 19.939], [2.197, 3.869, 23.623], [7.447, 1.464, 21.612], [4.702, 8.263, 16.512], [3.952, 6.718, 21.617], [0.436, 1.467, 21.617], [9.358, 5.887, 19.876], [5.696, 5.307, 22.1], [0.441, 9.438, 21.818], [7.446, 6.716, 21.621], [7.908, 3.091, 19.175], [3.942, 9.438, 21.811], [9.191, 3.867, 23.631], [9.093, 7.177, 13.832], [7.295, 5.645, 15.923], [3.945, 7.969, 23.204], [10.226, 0.175, 14.153], [0.443, 7.972, 23.211], [9.193, 5.308, 22.107], [2.281, 0.068, 19.982], [5.695, 1.424, 23.564], [7.444, 7.968, 23.208], [3.942, 1.463, 21.612], [9.075, 0.314, 20.03], [7.446, 9.436, 21.813], [5.695, 6.674, 23.577], [6.488, 9.655, 14.22], [0.442, 2.72, 23.202], [5.724, 10.31, 19.982], [5.694, 10.552, 22.094], [0.445, 6.719, 21.626], [9.191, 9.119, 23.636], [2.192, 10.555, 22.1], [5.691, 3.866, 23.624], [7.521, 6.719, 19.514], [0.471, 0.127, 15.924], [5.562, 2.127, 18.773], [0.5, 6.265, 17.577], [2.192, 1.428, 23.568], [9.192, 10.556, 22.101], [7.226, 1.134, 19.364], [2.196, 5.309, 22.101], [6.329, 3.748, 16.44], [9.19, 1.425, 23.574], [8.334, 5.148, 14.311], [5.8, 5.46, 19.985], [2.253, 8.252, 14.08], [3.932, 1.039, 14.088], [8.377, 10.468, 14.798], [4.011, 4.346, 15.898], [3.592, 7.375, 12.778], [10.331, 4.3, 13.67], [7.567, 8.222, 13.333], [4.158, 5.14, 11.526], [6.469, 9.023, 16.151], [9.62, 4.039, 18.446], [4.202, 9.302, 14.76], [8.71, 9.204, 17.011], [7.731, 2.056, 15.772], [0.991, 2.307, 16.255], [5.592, 7.09, 10.842], [1.357, 3.85, 12.239], [10.242, 2.231, 14.293], [4.968, 4.465, 14.015], [1.742, 4.494, 16.073], [7.919, 0.74, 17.501]]}, "run_times": ["melt and quench of 2 cells with the learned potential PET-MAD, 64 runs (164 atoms): 2,551 to 5,134 s each on 4 vCPUs (AMD EPYC, Intel Xeon).", "r²SCAN relaxation, 128 runs (164 atoms): 140 to 786 s each on 16 vCPUs (AMD EPYC, Intel Xeon).", "HSE06 single point, 4 runs (164 atoms): 558 to 772 s each on 16 vCPUs (AMD EPYC)."]}